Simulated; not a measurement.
{"material": "amorphous Nb₅₈Ti₂₇Ga₁₅ oxide", "nominal_atomic_percent": {"Ga": 4.67, "Nb": 18.04, "O": 68.9, "Ti": 8.4}, "how_its_cells_were_made": "The learned potential PET-MAD-S 1.6 cooled 6 melts of about 100 atoms (starting temperature 3400 to 3900 K) at 75 to 87 K/ps, with its pressure corrected to DFT's, to 45% of their starting temperature, and then to 300 K in a few ps. VASP, in r²SCAN+rVV10 without spin, then relaxed each glass's atoms and volume at 0 K. Springs kept the hot anions from pairing. So fast a quench leaves more disorder than a real glass has, and the composition may really crystallise or unmix.", "cell": "Number 4 of 6. One cell's values scatter about the glass's.", "atoms_in_the_cell": {"Ga": 4, "Nb": 18, "O": 69, "Ti": 9}, "structure": {"method": "A learned potential's quench, last relaxed in r²SCAN+rVV10 by our DFT code.", "cubic_cell_side_angstrom": 11.139, "positions_angstrom": {"Ga": [[0.75, 1.23, 7.46], [0.48, 4.16, 6.61], [7.07, 1.81, 4.8], [8.56, 4.15, 1.51]], "Nb": [[4.11, 6.42, 5.29], [2.95, 8.14, 7.83], [3.06, 5.3, 2.21], [6.1, 8.43, 6.9], [2.84, 4.75, 8.46], [7.48, 6.73, 3.89], [8.33, 10.18, 3.03], [0.5, 10.84, 4.92], [2.96, 10.48, 0.68], [6.08, 0.95, 7.5], [9.63, 8.39, 5.37], [9.18, 4.4, 4.93], [9.03, 3.36, 8.39], [6.48, 9.26, 10.15], [3.52, 10.89, 5.97], [10.76, 1.27, 1.51], [5.69, 3.97, 9.9], [0.12, 5.1, 10.91]], "O": [[9.35, 6.54, 4.93], [4.07, 8.36, 6.09], [5.37, 2.92, 0.39], [7.19, 0.47, 3.47], [7.39, 8.35, 5.56], [7.09, 8.5, 8.47], [3.42, 1.07, 10.89], [3.53, 3.57, 9.91], [10.86, 11.11, 6.62], [2.79, 6.12, 3.88], [5.84, 7.78, 11.11], [3.71, 9.9, 2.26], [9.07, 4.53, 6.89], [10.79, 6.68, 10.09], [6.64, 9.47, 2.35], [5.57, 6.99, 4.18], [2.78, 10.01, 7.5], [4.65, 4.7, 5.52], [4.35, 1.32, 6.79], [0.25, 8.79, 5.08], [1.64, 5.41, 0.99], [7.16, 4.69, 0.37], [1.87, 1.0, 5.96], [9.82, 3.98, 9.9], [10.76, 2.73, 7.47], [5.66, 6.61, 6.89], [7.15, 6.82, 2.05], [0.35, 5.74, 7.53], [5.02, 5.66, 10.4], [1.11, 8.3, 8.2], [2.75, 8.86, 10.88], [9.55, 10.76, 1.83], [5.57, 2.12, 9.19], [6.51, 11.07, 9.22], [5.84, 2.74, 3.77], [5.05, 4.85, 2.14], [1.28, 4.11, 9.62], [0.14, 0.83, 3.41], [3.94, 6.79, 1.25], [7.29, 0.56, 6.19], [3.11, 3.43, 2.5], [7.2, 4.26, 8.7], [4.99, 1.03, 1.82], [10.06, 5.1, 1.12], [2.72, 6.56, 9.41], [8.31, 4.94, 3.19], [2.93, 6.35, 6.93], [5.36, 10.23, 7.06], [0.83, 2.55, 0.64], [1.29, 11.06, 1.08], [8.36, 1.62, 8.66], [8.14, 9.74, 10.71], [5.12, 10.35, 11.1], [10.06, 0.85, 10.83], [4.85, 10.83, 4.57], [1.43, 1.31, 9.12], [4.5, 8.35, 8.94], [11.04, 4.27, 4.9], [7.3, 1.21, 0.23], [6.49, 2.83, 6.57], [4.74, 4.51, 8.12], [8.7, 8.25, 3.44], [2.21, 3.74, 7.07], [9.42, 10.27, 4.66], [8.69, 2.66, 4.75], [9.43, 2.53, 1.81], [2.28, 10.22, 4.62], [9.62, 8.06, 7.24], [7.22, 5.27, 5.33]], "Ti": [[3.87, 7.4, 10.61], [6.15, 4.6, 6.71], [5.49, 1.08, 10.83], [8.44, 0.47, 10.23], [5.95, 6.06, 0.99], [5.34, 10.66, 2.85], [10.86, 7.19, 8.28], [2.06, 2.35, 10.37], [4.89, 2.87, 2.31]]}}, "density": {"method": "The volume that VASP's r²SCAN+rVV10 gave after the learned potential's quench.", "known_error": "It was 4% from the measured density (root mean square) in 45 oxide glasses and dense films.", "g_per_cm3": 4.19}, "thermal_conductivity": {"method": "Calculated by the harmonic theory of Allen and Feldman, in r²SCAN+rVV10 without spin, by our plane-wave PAW DFT code. That relaxed the cell's atoms again at its volume, to 0.003 eV/Å, and found its force constants by perturbation theory, at 500 eV and Γ. They were interpolated to 4×4×4 wavevectors, with the long-ranged forces of the Born charges. A mode's diffusivity sums its couplings to the others by the heat flux, and we gave that sum's delta function a Gaussian's standard deviation of 1.1 meV, which is four spacings of the lower half of the modes. The modes have Bose–Einstein statistics, and the structure is frozen at every temperature. Anharmonicity, the long free paths of sound waves, any electrons' heat and a film's interfaces are left out.", "known_error": "It usually reads low, and it failed its check on films. For about 55 bulk oxide glasses at room temperature, it gave a median 0.8 of the measured value, and 0.65 to 1.1 for eight in ten. About a quarter of those were measured as diffusivities, which we multiplied by our own heat capacities. For 19 oxide and nitride films the median was 0.8 too, but that range was 0.5 to 1.6, and it predicted the changes between one laboratory's films no better than assuming none. In–Zn and In–Ga–Zn oxides read 0.45 to 0.75, and no oxide of Hf or Zr could be checked. Other temperatures are nearly unchecked, and the cold values can be much lower still, as Si₃N₄'s was at 100 K.", "at_300_k_w_per_m_k": 0.753, "along_x_y_and_z_at_300_k_w_per_m_k": [0.748, 0.757, 0.754], "by_temperature_w_per_m_k": {"100 K": 0.374, "150 K": 0.518, "200 K": 0.622, "250 K": 0.697, "300 K": 0.753, "400 K": 0.825, "500 K": 0.867, "600 K": 0.893}}, "dielectric_response": {"method": "Perturbation theory in r²SCAN+rVV10 by our DFT code, on a shifted 2×2×2 mesh, with the ions' part from the harmonic modes at Γ. One soft mode can dominate that part in a cell.", "known_error": "These weren't themselves checked against measurements. In 356 oxide cells both constants were a median 2% above those of a method in VASP, whose static constant erred by about 25% against measured oxides. That one was 1.6 to 1.8 times too high for five of nine films with much La or Zr, and only 0.4 to 0.6 of the four highest measured constants, those of Nb₂O₅, SrTa₂O₆, LaLuO₃ and a bismuth borate.", "electronic_dielectric_constant": 4.45, "static_dielectric_constant": 18.9, "mean_born_charges_e": {"Ga": 3.45, "Nb": 5.98, "O": -2.39, "Ti": 4.86}}, "run_times": ["r²SCAN+rVV10 relaxation, perturbation theory with a field and Allen–Feldman sums in our DFT code (100 atoms): 662 s on 16 vCPUs (AMD EPYC)."]}